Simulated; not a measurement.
{"formula": "TlCoRhSe3", "space_group": "P2_1/m", "property": "electric field gradients and quadrupole couplings", "method": {"name": "r²SCAN", "program": "dft", "known_error": "In our tests on 74 crystals, none a known magnet or with a U, 83 quadrupole couplings lay typically 10% from the measured ones, but small ones can be far off, and in four salts with nearly degenerate d orbitals Fe's Mössbauer splittings were mostly 1.6 to 3 times too large."}, "notes": ["The gradients are for atoms at rest. Vzz is the tensor's principal value of largest size. A coupling is the size of eQVzz/h, for the isotope's tabulated quadrupole moment Q (Stone, IAEA, INDC(NDS)-0833, 2021). A site's number counts its element's sites in the structure's order.", "Spin–orbit coupling is left out, which can move the gradients at and beside Tl. In our tests it moved some heavy elements' by next to nothing, and Bi's in Bi₂Se₃ by over half.", "We haven't compared a gradient at Tl with measurement, so the known error doesn't cover it.", "The gradients are those of the magnetic state, whose order, uneven filling of the orbitals or slight distortion can give a site a gradient or an asymmetry that the structure's symmetry forbids. Where it makes a site's atoms differ, the largest is given. An NQR line leaves out the hyperfine field of that order, which would split it.", "The remaining notes are on the crystal's structure and ground state.", "r²SCAN's large moments can open a gap in a chalcogenide or pnictide of Fe, Co or Ni that is really a metal, as FeSe is, though a real gap may also be over twice as wide.", "r²SCAN can choose the wrong magnetic order, or give one to a crystal that really has none."], "caution": "Some of these results are doubtful; see the notes after them.", "structure": {"cell": {"a": 8.058, "b": 3.746, "c": 9.81, "beta": 113.38}, "sites": [["Tl", "2e", 0.0198, 0.25, 0.2784], ["Co", "2e", 0.5203, 0.25, 0.6023], ["Rh", "2e", 0.4782, 0.25, 0.1559], ["Se", "2e", 0.3387, 0.25, 0.8818], ["Se", "2e", 0.6803, 0.25, 0.4369], ["Se", "2e", 0.7409, 0.25, 0.8477]], "relaxed_in": "r²SCAN", "starting_structure": "a calculated one from the Alexandria database"}, "values": {"sites": {"Tl": {"Vzz_1e21_V_per_m2": 5.87, "asymmetry": 0.99}, "Co": {"Vzz_1e21_V_per_m2": -4.54, "asymmetry": 0.4, "Vzz_axis": "at 69° to its shortest bond (to Se)", "isotope": "59Co", "quadrupole_coupling_size_MHz": 46.1, "highest_NQR_line_MHz": 9.7}, "Rh": {"Vzz_1e21_V_per_m2": 1.12, "asymmetry": 0.58}, "Se1": {"Vzz_1e21_V_per_m2": -5.91, "asymmetry": 0.2}, "Se2": {"Vzz_1e21_V_per_m2": 9.51, "asymmetry": 0.64}, "Se3": {"Vzz_1e21_V_per_m2": -12.7, "asymmetry": 0.15}}}, "ground_state": {"method": "r²SCAN", "program": "dft", "energy_above_hull_meV_per_atom": 25, "magnetic_order": "antiferromagnetic"}, "notes_on_the_results": {"notes": ["By Löwdin's projections, Co's d orbitals hold 7.63 electrons, and dxy + dx²−y² − (dxz + dyz)/2 − dz² is −0.16, with z along the axis of Vzz. These counts move charge from anions to cations, so they compare only between sites with like neighbours, and to about 0.03 electron. A positive imbalance makes Vzz more positive, but uneven p orbitals, which aren't counted, often outweigh it.", "Where the asymmetry is near 1, Vzz's sign and axis say little.", "The remaining notes are on the crystal's structure and ground state.", "In its magnetic order, a distortion strains the crystal by up to 1.3% and shifts atoms by up to 0.08 Å, which is averaged out in the structure that is given.", "The ground state's band edges weren't searched for again with spin–orbit coupling, so its gap with that may be too wide."]}, "run_times": {"this_property": ["r²SCAN single point with electric field gradients (24 atoms, 72 k-points, spin-polarised): 4.1 min on 16 vCPUs (Intel Xeon).", "r²SCAN single point (24 atoms, 72 k-points, spin-polarised): 3.2 min on 16 vCPUs (Intel Xeon).", "Together these used 1.9 vCPU-hours."]}}